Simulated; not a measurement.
{"series": "Ions by the loss of Cp from MoCp(allyl)(CO)ₙ, in the gas", "what_changes": "the number of CO ligands, n", "about": "These values are gathered from the members' own records, and the series may have further members that aren't given here. A pair of members is compared in the methods that have both. The methods disagree on it if two put it in opposite orders, each by more than any stated margin, and it's otherwise too close to tell if one is within that margin. Signs are counted likewise. A percentage is null where the mean size is within the margin. Agreement between methods doesn't show that they're right.", "quantities": [{"quantity": "the threshold at 0 K of dissociative attachment, with the electron on what is lost, in eV", "methods_and_checks": ["A threshold is the least energy that an electron has to bring for the parts at rest, with no barrier or resonance calculated, and a negative one means that the step gives out energy. Single points in PySCF, in a triple-zeta basis with diffuse functions (quadruple zeta for CCSD(T)), on ωB97X-D3(BJ) structures, with a shared spin–orbit shift and, unless the value is vertical, zero-point energy. A member may never have been made. Each ion has the lowest form that any start reached. Other isomers weren't searched for, and may lie lower. Thresholds of attachment aren't checked against measurements."], "members": [{"member": "e⁻ + MoCp(allyl) → Mo(allyl) + Cp⁻", "note": "The methods disagree on the spin of MoCp(allyl): the singlet is lower in B2GP-PLYP-D3(BJ), by up to 0.10 eV. The relaxed MoCp(allyl) is taken as the triplet in every method.", "ωB97M-V": 2.58, "PBE0-D3(BJ)": 2.37, "r²SCAN-D4": 2.25, "B2GP-PLYP-D3(BJ)": 2.55}, {"member": "e⁻ + MoCp(allyl)(CO) → Mo(allyl)(CO) + Cp⁻", "note": "The triplet of MoCp(allyl)(CO) lies too close to its singlet to be sure of its spin. The quartet of Mo(allyl)(CO) lies too close to its doublet to be sure of its spin. Its own record has more doubts.", "ωB97M-V": 2.84, "PBE0-D3(BJ)": 2.69, "r²SCAN-D4": 2.61, "B2GP-PLYP-D3(BJ)": 2.99}, {"member": "e⁻ + MoCp(allyl)(CO)2 → Mo(allyl)(CO)2 + Cp⁻", "note": "The quartet of Mo(allyl)(CO)2 lies too close to its doublet to be sure of its spin.", "ωB97M-V": 3.08, "PBE0-D3(BJ)": 3.02, "r²SCAN-D4": 2.9, "B2GP-PLYP-D3(BJ)": 3.35}], "agreement": {"margin": 0.05, "all methods": {"on_each_member's_sign": {"agree": 3, "disagree": 0}, "on_each_pair's_order": {"agree": 3, "disagree": 0}}, "PBE0-D3(BJ) against ωB97M-V": {"on_each_member's_sign": {"agree": 3, "disagree": 0}, "on_each_pair's_order": {"agree": 3, "disagree": 0}, "mean_difference": -0.14, "mean_absolute_difference_as_percent_of_the_mean_size": 4.9, "mean_absolute_difference_in_changes_between_members_as_percent_of_their_mean_size": 30.0}, "r²SCAN-D4 against ωB97M-V": {"on_each_member's_sign": {"agree": 3, "disagree": 0}, "on_each_pair's_order": {"agree": 3, "disagree": 0}, "mean_difference": -0.247, "mean_absolute_difference_as_percent_of_the_mean_size": 8.7, "mean_absolute_difference_in_changes_between_members_as_percent_of_their_mean_size": 30.0}, "B2GP-PLYP-D3(BJ) against ωB97M-V": {"on_each_member's_sign": {"agree": 3, "disagree": 0}, "on_each_pair's_order": {"agree": 3, "disagree": 0}, "mean_difference": 0.13, "mean_absolute_difference_as_percent_of_the_mean_size": 5.3, "mean_absolute_difference_in_changes_between_members_as_percent_of_their_mean_size": 60.0}}}, {"quantity": "the threshold at 0 K of dissociative ionisation, in eV", "methods_and_checks": ["A threshold is the least energy that an electron has to bring for the parts at rest, with no barrier or resonance calculated, and a negative one means that the step gives out energy. Single points in PySCF, in a triple-zeta basis with diffuse functions (quadruple zeta for CCSD(T)), on ωB97X-D3(BJ) structures, with a shared spin–orbit shift and, unless the value is vertical, zero-point energy. A member may never have been made. Each ion has the lowest form that any start reached. Other isomers weren't searched for, and may lie lower. The check that follows covers only the members that are marked as within it. On 16 measured thresholds of dissociative ionisation (of halomethanes, three hydrides and three carbonyls), ωB97M-V is off by a mean of 0.25 eV (2.1%), which passes the limit of 3% that was set beforehand, as do its trends."], "members": [{"member": "e⁻ + MoCp(allyl) → Mo(allyl)⁺ + Cp + 2 e⁻", "note": "The methods disagree on the spin of MoCp(allyl): the singlet is lower in B2GP-PLYP-D3(BJ), by up to 0.10 eV. The relaxed MoCp(allyl) is taken as the triplet in every method.", "ωB97M-V": 10.29, "PBE0-D3(BJ)": 10.12, "r²SCAN-D4": 10.03, "B2GP-PLYP-D3(BJ)": 10.47}, {"member": "e⁻ + MoCp(allyl)(CO) → Mo(allyl)(CO)⁺ + Cp + 2 e⁻", "note": "The methods disagree on the spin of Mo(allyl)(CO)⁺: the triplet is lower in r²SCAN-D4 and B2GP-PLYP-D3(BJ), by up to 0.05 eV. The relaxed Mo(allyl)(CO)⁺ is taken as the quintet in every method. The triplet of MoCp(allyl)(CO) lies too close to its singlet to be sure of its spin.", "ωB97M-V": 10.9, "PBE0-D3(BJ)": 10.93, "r²SCAN-D4": 10.96, "B2GP-PLYP-D3(BJ)": 11.5}, {"member": "e⁻ + MoCp(allyl)(CO)2 → Mo(allyl)(CO)2⁺ + Cp + 2 e⁻", "ωB97M-V": 11.46, "PBE0-D3(BJ)": 11.46, "r²SCAN-D4": 11.41, "B2GP-PLYP-D3(BJ)": 11.9}], "agreement": {"margin": 0.05, "all methods": {"on_each_member's_sign": {"agree": 3, "disagree": 0}, "on_each_pair's_order": {"agree": 3, "disagree": 0}}, "PBE0-D3(BJ) against ωB97M-V": {"on_each_member's_sign": {"agree": 3, "disagree": 0}, "on_each_pair's_order": {"agree": 3, "disagree": 0}, "mean_difference": -0.0467, "mean_absolute_difference_as_percent_of_the_mean_size": 0.6, "mean_absolute_difference_in_changes_between_members_as_percent_of_their_mean_size": 17.1}, "r²SCAN-D4 against ωB97M-V": {"on_each_member's_sign": {"agree": 3, "disagree": 0}, "on_each_pair's_order": {"agree": 3, "disagree": 0}, "mean_difference": -0.0833, "mean_absolute_difference_as_percent_of_the_mean_size": 1.1, "mean_absolute_difference_in_changes_between_members_as_percent_of_their_mean_size": 27.4}, "B2GP-PLYP-D3(BJ) against ωB97M-V": {"on_each_member's_sign": {"agree": 3, "disagree": 0}, "on_each_pair's_order": {"agree": 3, "disagree": 0}, "mean_difference": 0.407, "mean_absolute_difference_as_percent_of_the_mean_size": 3.7, "mean_absolute_difference_in_changes_between_members_as_percent_of_their_mean_size": 35.9}}}, {"quantity": "the threshold at 0 K of dissociative attachment, with the electron on what remains, in eV", "methods_and_checks": ["A threshold is the least energy that an electron has to bring for the parts at rest, with no barrier or resonance calculated, and a negative one means that the step gives out energy. Single points in PySCF, in a triple-zeta basis with diffuse functions (quadruple zeta for CCSD(T)), on ωB97X-D3(BJ) structures, with a shared spin–orbit shift and, unless the value is vertical, zero-point energy. A member may never have been made. Each ion has the lowest form that any start reached. Other isomers weren't searched for, and may lie lower. Thresholds of attachment aren't checked against measurements."], "members": [{"member": "e⁻ + MoCp(allyl) → Mo(allyl)⁻ + Cp", "note": "The methods disagree on the spin of MoCp(allyl): the singlet is lower in B2GP-PLYP-D3(BJ), by up to 0.10 eV. The relaxed MoCp(allyl) is taken as the triplet in every method. The triplet of Mo(allyl)⁻ lies too close to its quintet to be sure of its spin.", "ωB97M-V": 3.8, "PBE0-D3(BJ)": 3.44, "r²SCAN-D4": 3.28, "B2GP-PLYP-D3(BJ)": 3.83}, {"member": "e⁻ + MoCp(allyl)(CO) → Mo(allyl)(CO)⁻ + Cp", "note": "The methods disagree on the spin of Mo(allyl)(CO)⁻: the quintet is lower in ωB97M-V, by up to 0.03 eV. The relaxed Mo(allyl)(CO)⁻ is taken as the triplet in every method. The triplet of MoCp(allyl)(CO) lies too close to its singlet to be sure of its spin. Its own record has more doubts.", "ωB97M-V": 3.81, "PBE0-D3(BJ)": 3.49, "r²SCAN-D4": 3.29, "B2GP-PLYP-D3(BJ)": 3.92}, {"member": "e⁻ + MoCp(allyl)(CO)2 → Mo(allyl)(CO)2⁻ + Cp", "ωB97M-V": 3.2, "PBE0-D3(BJ)": 2.96, "r²SCAN-D4": 2.74, "B2GP-PLYP-D3(BJ)": 3.14}], "agreement": {"margin": 0.05, "all methods": {"on_each_member's_sign": {"agree": 3, "disagree": 0}, "on_each_pair's_order": {"agree": 2, "disagree": 0, "too_close_to_tell": 1}}, "PBE0-D3(BJ) against ωB97M-V": {"on_each_member's_sign": {"agree": 3, "disagree": 0}, "on_each_pair's_order": {"agree": 2, "disagree": 0, "too_close_to_tell": 1}, "mean_difference": -0.307, "mean_absolute_difference_as_percent_of_the_mean_size": 8.5, "mean_absolute_difference_in_changes_between_members_as_percent_of_their_mean_size": 19.7}, "r²SCAN-D4 against ωB97M-V": {"on_each_member's_sign": {"agree": 3, "disagree": 0}, "on_each_pair's_order": {"agree": 2, "disagree": 0, "too_close_to_tell": 1}, "mean_difference": -0.5, "mean_absolute_difference_as_percent_of_the_mean_size": 13.9, "mean_absolute_difference_in_changes_between_members_as_percent_of_their_mean_size": 9.8}, "B2GP-PLYP-D3(BJ) against ωB97M-V": {"on_each_member's_sign": {"agree": 3, "disagree": 0}, "on_each_pair's_order": {"agree": 2, "disagree": 0, "too_close_to_tell": 1}, "mean_difference": 0.0267, "mean_absolute_difference_as_percent_of_the_mean_size": 1.9, "mean_absolute_difference_in_changes_between_members_as_percent_of_their_mean_size": 27.9}}}]}